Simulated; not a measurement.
{"formula": "Ag2CuMnCl6", "space_group": "R3", "property": "magnetic ground state among collinear orders", "method": {"name": "r²SCAN+U+rVV10 (U = 1.7 eV on Mn)", "program": "dft", "known_error": "On oxides and halides with a U in our tests, it told rightly whether a magnet has a net moment or is an antiferromagnet in 158 of 184, missed measured ordered moments by 0.3 μB on average, and gave an order to 10 of 11 that really have none. Its competing phases and elements may have used any of our builds. Put on one zero, their energies agreed within 0.13 meV per atom in nine of ten, but about one magnetic run in fifty ended in another state."}, "notes": ["The moments are spins alone, and a site's is that within a sphere whose radius is about 0.4 of its atom's shortest bond.", "A label such as Ag1 counts that element's sites, in the structure's order.", "The polarisation is averaged over about 0.1 eV.", "r²SCAN binds monovalent Cu in halides too weakly against divalent Cu and the metal, by 0.3 to 0.5 eV for each Cu atom in our tests against measurement. So it makes the real CuCl, CuBr and CuI unstable, and halides with less Cu too stable."], "caution": "Some of these results are doubtful; see the notes after them.", "values": {"magnetic_order": "ferrimagnetic", "kind_of_order_is_decided_in_this_method": true, "net_moment_μB_per_formula_unit": 4.0, "magnetisation_T": 0.21, "site_moments_μB": {"Ag1": -0.04, "Ag2": -0.16, "Cu": -0.29, "Mn": 4.38, "Cl1": -0.05}, "spin_polarisation_at_fermi_level_percent": 97, "whole_band_gap_of_the_insulating_spin_eV": 3.29, "list_of_orders": [{"order": "parallel spins on Mn with Cu opposed", "energy_meV_per_magnetic_atom": 0}, {"order": "spins opposed in all of the Mn–Mn pairs at 6.92 Å", "energy_meV_per_magnetic_atom": 5.5}]}, "structure": {"cell": {"a": 6.611, "c": 17.307}, "sites": [["Ag", "3a", 0, 0, 0], ["Ag", "3a", 0, 0, 0.4385], ["Cu", "3a", 0, 0, 0.1747], ["Mn", "3a", 0, 0, 0.7535], ["Cl", "9b", 0.0151, 0.6501, 0.5106], ["Cl", "9b", 0.0437, 0.3371, 0.3432]], "relaxed_in": "r²SCAN+U+rVV10 (U = 1.7 eV on Mn)", "starting_structure": "a calculated one from the Alexandria database"}, "ground_state": {"method": "r²SCAN+U+rVV10", "program": "dft", "energy_above_hull_meV_per_atom": 72}, "notes_on_the_results": {"notes": ["By their coarse meshes of k-points, the list's energies can be several meV off.", "This is the lowest state found from 22 collinear starts. The list's distances and energies, per Mn, are from rougher runs with fewer k-points, on the structure relaxed from parallel spins. With the two compared states relaxed and with the full k-points, the best other state whose large spins aren't parallel lies 5.6 meV per Mn higher.", "The Mn ions lie on a symmetry axis and, by a rough count from the net moment, may have their d level partly filled. Uniform strains that split it led to no clearly lower state, but no run started from a Jahn–Teller distortion that alternates from ion to ion. So r²SCAN+U+rVV10 could have missed a gap that needs such a distortion, or an order of the orbitals or charges.", "The electrons with a U may settle in several states, and this is the lowest that a search found in this cell.", "It is a half-metal, with its gap in the minority spin.", "The crystal comes out as a metal with its U, which suits insulators: a U favours moments, and an order of charges or orbitals that would open a gap can be missed."]}}